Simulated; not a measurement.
{"formula": "BiScO4", "space_group": "Cmmm", "property": "point defect", "of": {"defect": "Sn on Bi's site"}, "method": {"name": "HSE06 supercell at one k-point, with the atoms held where r²SCAN left them after a search in PBEsol, and corrected for its size", "program": "VASP 6.6.1, with our DFT code for the band gap and the permittivities, and pydefect 0.10.1 for the correction", "known_error": "Only two deep acceptors' levels were checked, which were 0.06 and 0.13 eV deeper than measured; it binds localised holes less deeply than our study in r²SCAN, by up to 2 eV in the widest gaps."}, "notes": ["Charges from +1 to −1 were calculated, in a supercell of 72 atoms whose images lie 9.7 Å apart. There, at one mean-value k-point, away from Γ, VASP relaxed ten defect structures with PBEsol, and then, with r²SCAN, the best at each charge that the defect held. A relaxation stops, often at its first step in the second functional, once it is predicted to gain under 4 meV more in the first or 8 meV in the second, and that gain is counted. One that runs out of steps may have up to 50 meV left. The size correction (after Kumagai and Oba) uses a static permittivity of 16.5 to 17.6 by axis.", "Only the nearest neighbours are listed, so longer bonds may be left out."], "caution": "Some of these results are doubtful; see the notes after them.", "structure": {"cell": {"a": 6.735, "b": 6.992, "c": 3.282}, "sites": [["Bi", "2a", 0, 0, 0], ["Sc", "2c", 0.5, 0, 0.5], ["O", "4g", 0.3059, 0, 0], ["O", "4j", 0, 0.1952, 0.5]], "relaxed_in": "r²SCAN", "starting_structure": "a calculated one from the Alexandria database"}, "values": {"host_band_gap_eV": 1.75, "stable_charges": [0, -1], "further_charges_may_be_stable": true, "transition_levels": [{"charges": "0/-1", "above_valence_band_eV": 0.73, "below_conduction_band_eV": 1.02}]}, "ground_state": {"method": "r²SCAN", "program": "our DFT code", "energy_above_hull_meV_per_atom": 22, "magnetic_order": "none"}, "notes_on_the_results": {"notes": ["VASP then ran HSE06 on three of the defect's structures and on the perfect cell, with the atoms held. Those are the states that were stable in r²SCAN or might become so, and the hybrid hasn't tested any other charge. The valence-band top is the perfect cell's highest level, moved by r²SCAN's step from its k-point to the true top, and the gap of 1.7 eV is HSE06's by our DFT code. These values leave out spin–orbit coupling, which widens the ground state's gap by 0.04 eV.", "As the Fermi level rises through the gap, the defect's charge goes from 0 to −1. (0/−1) lies 0.73 eV above the valence-band top and 1.02 eV below the conduction-band bottom. No positive state was found to be stable in the gap (but no starting structure put a second hole into the first one's distortion).", "Counting from the valence-band top, the study from r²SCAN's energies, in the same gap, has (0/−1) at 0.63 eV. That study's energy at a charge of 0 isn't plain r²SCAN's, whose self-interaction tends to spread a carrier. The trapped hole's energy is taken from its orbital, as calculated in the same structure without that carrier.", "At a charge of −1, it has 6 O at 2.04 to 2.10 Å, where Bi had 6 O at 2.06 to 2.13 Å. At a charge of 0, with one unpaired electron and 77% of the atoms' spin on one O, it has 6 O at 2.00 to 2.09 Å, where Bi had 6 O at 2.06 to 2.13 Å.", "At a charge of +1, HSE06 leaves a force of 1.2 eV/Å, net of any in the perfect cell, on an atom of a localised state that misses being stable by 0.21 eV, so that state might gain up to some tenths of an eV by relaxing. With self-interaction taken out, the study in r²SCAN traps a hole 0.63 eV from the valence-band top, at a charge of 0. Methods can differ by half an eV or more on such a carrier, even on one structure.", "The remaining notes are on the crystal's structure and ground state.", "At its size, the gap in r²SCAN is typically 20 to 40% too narrow, by our tests, and can be under half the real one."]}, "run_times": {"this_property": ["Our DFT code, r²SCAN single point (6 atoms, 128 k-points): 5 s on 4 vCPUs (AMD EPYC).", "Our DFT code, HSE06 single point with band energies (6 atoms, 216 k-points, bands at 1 k-point): 31 s on 16 vCPUs (AMD EPYC).", "Our DFT code, r²SCAN single point with band energies (6 atoms, 216 k-points, bands at 4 k-points): 6 s on 4 vCPUs (AMD EPYC).", "Our DFT code, r²SCAN DFPT Γ-point phonons, permittivity and Born charges with their ground state (6 atoms, 512 k-points, further k-points of its own for the field's response): 42 s on 16 vCPUs (AMD EPYC).", "pydefect, finite-size charge corrections, 18 runs: 2 to 5 s each on 4 vCPUs (AMD EPYC), summing to 43 s.", "Its runs, timed or not, include those on the perfect crystal, and the semilocal search for the defect's structures."]}}